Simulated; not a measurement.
{"formula": "SrSnO3", "space_group": "I4/mcm", "property": "surface energy and band edges", "of": {"face": "(1 1 0)", "terminations": ["Sr2O2, with O at 1.59 Å beneath it as cut", "O, with Sn2O2 at 0.42 Å beneath it as cut"]}, "method": {"name": "r²SCAN on a slab, with HSE06 for the band edges that are marked so", "program": "dft", "known_error": "In our tests on ten faces, ionisation energies were on average 0.4 eV off in HSE06 and 0.8 in r²SCAN, and up to 1.1 and 1.7 too low (MgO), and seven faces' affinities 0.3 and 0.4 eV off on average, and up to 0.9 and 1.2; the surface energy is untested."}, "notes": ["The band edges are the crystal's own, and leave out the face's states in the gap, which either side may hold.", "The cut breaks 18.2 Sr–O (2.60 to 2.84 Å) and 6.1 Sn–O (2.05 Å) bonds per nm², besides 6.1 Sr–O (3.18 Å) contacts, for the two new faces together.", "The slab's two sides differ, so its energy and stress are their means, and any pair of numbers is in the order of the terminations.", "The slab is bare and stoichiometric. A learned potential (PET-OMat) chose its cut and starting positions, from which r²SCAN relaxed it, with its middle held. A reconstruction may have been missed.", "The values leave out spin–orbit coupling.", "The remaining notes are on the crystal's structure and ground state.", "A real form can lie above another if it is made at high pressure or temperature. DFT can also misrank two forms, as r²SCAN puts rutile above anatase, and hcp Co above bcc.", "The gap in r²SCAN is typically 20 to 30% too narrow, by our tests."], "caution": "Some of these results are doubtful; see the notes after them.", "structure": {"cell": {"a": 5.675, "c": 8.225}, "sites": [["Sr", "4b", 0, 0.5, 0.25], ["Sn", "4c", 0, 0, 0], ["O", "4a", 0, 0, 0.25], ["O", "8h", 0.1979, 0.6979, 0]], "relaxed_in": "r²SCAN", "starting_structure": "a calculated one from the Materials Project", "slab": {"atoms": 50, "thickness_A": 20.1, "surface_cell": {"a": 5.75, "b": 5.75, "gamma": 91.4}}}, "values": {"mean_surface_energy_J_per_m2": 1.31, "ionisation_energy_eV": [4.7, 6.18], "electron_affinity_eV": [2.15, 3.63], "ionisation_energy_hse06_eV": [5.45, 6.79], "electron_affinity_hse06_eV": [1.97, 3.31], "filled_surface_states_above_valence_top_eV": 0.33, "empty_surface_states_below_conduction_bottom_eV": 1.14, "mean_tensile_surface_stress_averaged_over_directions_N_per_m": 1.9, "outer_atoms_move_out_from_slab_middle_A": [{"O": 0.01, "Sr": -0.21}, {"O": 0.05}]}, "measured": ["Measured on SrSnO3 (Pnma): ionisation energy 7.923 eV (film, 11 nm, in situ UPS).", "Measured on SrSnO3 (Pnma): ionisation energy 8.024 eV (film, 11 nm, in situ UPS)."], "ground_state": {"method": "r²SCAN", "program": "dft", "energy_above_hull_meV_per_atom": 7, "magnetic_order": "none"}, "notes_on_the_results": {"notes": ["Relaxed in a learned potential, the crystal itself gains a little by distorting, which may have lowered this surface energy by up to 0.07 J/m².", "The remaining notes are on the crystal's structure and ground state.", "The crystal lies 7 meV per atom above another structure of this formula, a measured one (COD 9014162) in space group Pnma."]}, "run_times": {"this_property": ["The learned potential PET-OMat, first guess at the structure, which DFT may not use (10 atoms): 10 s on 4 vCPUs (Intel Xeon).", "The learned potential PET-OMat, screening and relaxations of candidate slabs, 3 runs (at most 128 atoms): from 58 s (1 face) to 6.7 min (12 faces) on 16 vCPUs (AMD EPYC), summing to 9.6 min.", "r²SCAN relaxation in a fixed cell, 6 runs (cell with vacuum): from 11 s (30 atoms, 9 k-points, 4 steps) to 22 s (50 atoms, 9 k-points, 5 steps) on 16 vCPUs (AMD EPYC), summing to 1.7 min.", "r²SCAN single point, 11 runs: from 6 s (10 atoms, 108 k-points) to 42 s (50 atoms, 16 k-points, cell with vacuum) on 4 vCPUs (AMD EPYC), summing to 4.0 min.", "r²SCAN single point, 3 runs (cell with vacuum): from 17 s (50 atoms, 16 k-points) to 26 s (60 atoms, 12 k-points) on 16 vCPUs (AMD EPYC), summing to 67 s.", "r²SCAN single point with band energies, 3 runs (cell with vacuum): from 33 s (50 atoms, 16 k-points, bands at 17 k-points) to 42 s (60 atoms, 12 k-points, bands at 22 k-points) on 16 vCPUs (AMD EPYC), summing to 1.8 min.", "r²SCAN single point with band energies (10 atoms, 75 k-points, bands at 1 k-point): 6 s on 4 vCPUs (AMD EPYC).", "HSE06 single point with band energies (10 atoms, 75 k-points, bands at 3 k-points): 13 s on 16 vCPUs (AMD EPYC).", "HSE06 single point, 3 runs (cell with vacuum): from 1.8 min (30 atoms, 9 k-points) to 5.6 min (40 atoms, 6 k-points) on 16 vCPUs (AMD EPYC), summing to 11 min.", "Together these used 7.0 vCPU-hours.", "These runs were for 3 cuts of its faces together."]}}